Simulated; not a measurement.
{"formula": "RhPdPt", "space_group": "Pmmn", "property": "orbital make-up of the electronic states", "method": {"name": "r²SCAN, with Löwdin's projections of the states", "program": "our DFT code", "known_error": "In our tests on 61 crystals, our DFT code and VASP agreed within 0.05 eV on a centre and 1 point on a share nine times in ten, but another choice of orbitals often changes a share by 10 to 60% of itself, and typically moves a centre by 0.1 eV, or by 0.3 for an early metal's d and 0.7 for a metal's p."}, "notes": ["Our DFT code projects the states on free atoms' orbitals, made orthogonal by Löwdin's method, and our own script averages over energy, so counts and shares are approximate.", "A shell's centre is the mean energy of the middle 80% of its filled states, over all its element's atoms, and its marks are the means around their 10% and 90% points. Its count includes its share of the bonds, so a formally empty shell has one too.", "Energies are from the Fermi level, and states are counted down to −12 eV. A shell may have gaps between its marks, so its centre is a mean and needn't be a level. Weight in a distant band can pull a mark far out, and the centre too.", "Densities of states are of both spins, and are converged to about 5%, except beside narrow peaks and in dips. Those at the Fermi level are averaged over about 0.1 eV, so beside a steep edge they take in its tail.", "The rest of the states lies in shells that aren't named, such as most elements' outer s, or in no orbital, as between the atoms. Most metals' empty p shells aren't projected on, so their neighbours' counts and shares take in part of that weight.", "These states are calculated without spin–orbit coupling, which would split Pt 5d."], "values": {"filled_shells": {"Rh 4d": {"electrons_per_atom": 8.1, "centre_eV": -2.94, "lower_mark_eV": -5.6, "upper_mark_eV": -0.6}, "Pd 4d": {"electrons_per_atom": 9.2, "centre_eV": -2.8, "lower_mark_eV": -5.3, "upper_mark_eV": -0.6}, "Pt 5d": {"electrons_per_atom": 8.9, "centre_eV": -3.51, "lower_mark_eV": -5.7, "upper_mark_eV": -0.7}}, "states_at_the_fermi_level_per_eV_per_atom": 1.57, "mean_states_per_eV_per_atom_in_ranges_from_the_fermi_level": {"−1.5 to 0 eV": 1.39, "−0.3 to 0 eV": 1.6, "0 to 0.3 eV": 1.57, "0 to 1.5 eV": 0.71}, "shares_at_the_fermi_level_percent": {"Rh 4d": 39, "Pt 5d": 29, "Pd 4d": 28, "the rest": 4}, "states_at_the_fermi_level_per_eV_per_atom_of_its_element": {"Rh 4d": 1.85, "Pd 4d": 1.32, "Pt 5d": 1.35}}, "structure": {"origin_choice": 2, "cell": {"a": 2.735, "b": 3.876, "c": 8.269}, "sites": [["Rh", "2a", 0.25, 0.25, 0.0791], ["Pd", "2a", 0.25, 0.25, 0.4148], ["Pt", "2a", 0.25, 0.25, 0.7551]], "relaxed_in": "r²SCAN", "starting_structure": "a calculated one from the Alexandria database"}, "ground_state": {"method": "r²SCAN", "program": "our DFT code", "energy_above_hull_meV_per_atom": 12, "magnetic_order": "none"}, "notes_on_the_results": {"notes": ["Within 1.5 eV of the Fermi level the density of states, per eV and atom and averaged over about 0.1 eV, is highest (1.61) at −0.15 eV. Within 1.5 eV of the Fermi level it is lowest (0.24) at the upper end of that range."]}, "run_times": {"this_property": ["Our DFT code, r²SCAN single point with density of states (6 atoms, 585 k-points, 3,264-point k-mesh for the density of states): 17 s on 16 vCPUs (AMD EPYC)."]}}